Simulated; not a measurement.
{"formula": "Li2Si2O5", "space_group": "Pbcn", "property": "spin–orbit splittings at the band edges", "method": {"name": "r²SCAN with spin–orbit coupling", "program": "dft", "known_error": "In our tests on 11 semiconductors with no atom heavier than tellurium, r²SCAN's split-off energies were typically 5% under the measured ones (in Carrier and Wei, arXiv:cond-mat/0403409), while its gaps are usually too narrow, and its spin splittings have had only one test against measurement (Sakano et al., arXiv:1205.3005)."}, "notes": ["The bands, and so the gap, were made self-consistent with spin–orbit coupling, with no atom moved.", "The crystal has an inversion, which with time reversal keeps every level twofold, so no band's spins are split.", "Coordinates of k are in the reciprocal axes of the conventional cell.", "The remaining notes are on the crystal's structure and ground state.", "The gap in r²SCAN is typically 20 to 30% too narrow, by our tests."], "structure": {"cell": {"a": 5.66, "b": 4.789, "c": 14.639}, "sites": [["Li", "8d", 0.0983, 0.192, 0.0509], ["Si", "8d", 0.0937, 0.3072, 0.8519], ["O", "4c", 0, 0.7568, 0.25], ["O", "8d", 0.0763, 0.2111, 0.5681], ["O", "8d", 0.1495, 0.3561, 0.3614]], "relaxed_in": "r²SCAN", "starting_structure": "a measured one from the Crystallography Open Database"}, "values": {"r²SCAN_gap_without_the_coupling_eV": 6.12, "r²SCAN_gap_with_the_coupling_eV": 6.12, "valence_top_at": "near k = (0, 0.46, 0)", "conduction_bottom_at": "Γ", "valence_spin_splitting_meV": 0, "valence_spin_splitting_coefficient_α_eV_Å": 0, "conduction_spin_splitting_meV": 0, "conduction_spin_splitting_coefficient_α_eV_Å": 0}, "ground_state": {"method": "r²SCAN", "program": "dft", "energy_above_hull_meV_per_atom": 2, "magnetic_order": "none"}, "notes_on_the_results": {"notes": ["Without the coupling, neither edge is a threefold level that lies clear of the other bands, so no split-off energy is given."]}, "run_times": {"this_property": ["r²SCAN+SOC single point with band energies (36 atoms, 24 k-points, with a search for the band edges over many further k-points): 26 s on 16 vCPUs (AMD EPYC)."]}}